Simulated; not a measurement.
{"formula": "ZrTiPt", "space_group": "Imma", "property": "plasma frequency and Fermi velocity", "method": {"name": "r²SCAN", "program": "The DFT code and BoltzTraP2 26.3.1", "known_error": "In our tests on 28 metals, its plasma frequencies missed the measured ones by 13% in the median and were mostly too high, most of all in the magnets Fe and FeSn, at 1.7 and 2.6 times the measured."}, "notes": ["BoltzTraP2 interpolated the bands from 425 irreducible k-points. The sums over the Fermi surface are at 300 K, without spin–orbit coupling. The plasma frequency is Drude's, unscreened. All electrons are taken to have one mean free path λ, which isn't calculated. Correlations that make electrons heavier are left out.", "These are the figures of the magnetic order that is given, and can change much with that order."], "caution": "The crystal's structure or ground state is in some doubt; see the notes after the results.", "structure": {"cell": {"a": 5.319, "b": 5.444, "c": 7.404}, "sites": [["Zr", "4e", 0, 0.25, 0.6258], ["Ti", "4c", 0.25, 0.25, 0.25], ["Pt", "4a", 0, 0, 0]], "relaxed_in": "r²SCAN", "starting_structure": "a calculated one from the Alexandria database"}, "values": {"plasma_frequency_eV": 2.77, "rms_fermi_velocity_1e5_m_per_s": 2.79, "resistivity_times_mean_free_path_1e-16_ohm_m2": 18.8, "lowest_plasma_frequency_eV": 2.62, "highest_plasma_frequency_eV": 2.86, "resistivity_times_mean_free_path_along_best_axis_1e-16_ohm_m2": 16.9, "resistivity_times_mean_free_path_along_worst_axis_1e-16_ohm_m2": 21.5}, "ground_state": {"method": "r²SCAN", "program": "dft", "energy_above_hull_meV_per_atom": 30, "magnetic_order": "antiferromagnetic", "kind_of_order_is_decided_in_this_method": false}, "notes_on_the_results": {"notes": ["The plasma frequency is 2.86 eV along b, 2.83 along a and 2.62 along c, with a root mean square of 2.77. On their own k-mesh, these sums have 0.67 states per eV and atom at the Fermi level.", "The resistivity times λ is 16.9 × 10⁻¹⁶ Ω m² along a, 18.6 along b and 21.5 along c, with a harmonic mean of 18.8.", "The remaining notes are on the crystal's structure and ground state.", "The magnetic order is undecided, since the lowest states are too close to rank with confidence. DFT often gives a metal weak moments that the real one lacks, so this one's may not be real."]}, "run_times": {"this_property": ["r²SCAN single point with band energies, 5 runs (12 atoms, 504 k-points, spin-polarised): from 41 s (bands at 72 k-points) to 60 s (bands at 320 k-points) on 16 vCPUs (AMD EPYC), summing to 4.4 min.", "BoltzTraP2, band interpolation and Boltzmann transport, 3 runs (12 atoms): from 4 s (18 bands, 72 irreducible k-points) to 5 s (20 bands, 425 irreducible k-points) on 4 vCPUs (AMD EPYC), summing to 14 s.", "Together these used 72 vCPU-minutes."]}}